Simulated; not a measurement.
{"series": "H beside an impurity on one N site of Al₀.₂₅Ga₀.₇₅N (at N92) in a stack of Al₂O₃ on Al₀.₂₅Ga₀.₇₅N(0001), by the impurity", "what_changes": "the impurity", "about": "These values are gathered from the members' own records, and the series may have further members that aren't given here. A pair of members is compared in the methods that have both. The methods disagree on it if two put it in opposite orders, each by more than any stated margin, and it's otherwise too close to tell if one is within that margin. Signs are counted likewise. A percentage is null where the mean size is within the margin. Agreement between methods doesn't show that they're right.", "quantities": [{"quantity": "the binding energy against the free atoms or radicals, in eV, with the Fermi level at mid-gap in Al₀.₂₅Ga₀.₇₅N", "methods_and_checks": ["Plane-wave PAW DFT, with waves that fade out about a cutoff of 510 eV and end at 561, the one k-point (¼, ¼, ¼) and 0.01 eV of Gaussian smearing. The meta-GGA r²SCAN and the screened hybrid HSE06 each relaxed all the atoms, at a fixed lattice. The learned potential PET-MAD proposed the forms. Each defect is in its lowest held charge, and a group such as OH is whole unless a note says otherwise. A layer's band edges are calculated apart, in the same functional on a k-mesh, and lined up by the potential at its inner atoms. They are the bulk material's, and lack a thin layer's confinement, though a monolayer's are those of the lone sheet. A crystal's have r²SCAN's shift from spin–orbit coupling, which nothing else has, and a glass's lie in the tails of its bands. Against 10 measured activation energies of H₂'s reaction with dangling bonds and of the H's loss, with zero-point terms, HSE06 was 0.35 eV off on average (16% of their size). That missed our marks, but beat predicting no change between like cases. The others' mean misses were: HISS 0.36 eV (17%), r²SCAN 0.39 eV (18%). At the Si and Ge of a channel, its barriers counted from H₂ in the gas were on average 0.33 eV too low (21%), and its energies to free an H atom 0.48 eV too high (18%). Some of the measured barriers count from H₂ dissolved in the oxide, which could move that first error by 0.1 eV (6%) either way. Those are all in Si, SiGe, SiC or SiO₂, and no other material's, passivant's or step's energy was checked. r²SCAN's anharmonic X–H stretches were on average 2.6% from 12 measured ones, some of them on free surfaces. That failed our check, as it did no better between like cases than predicting no change. Against 10 measured levels of dangling bonds at Si and SiC under SiO₂, HSE06 was 0.58 eV off on average (28% of the gap). That failed our check, as it did no better between like cases than predicting no change. On Si its +1/0 levels were on average 0.31 eV too low (28%), and its 0/−1 levels 0.13 eV too high (12%). On SiC those of a C adatom over a second-layer C, which may not be the measured centre, were 2.01 eV too high (62%). On the hollow site, which was tried afterwards, its +1/0 level was 0.43 eV too low (13%), and its 0/−1 level 0.92 eV too high (28%). Against 46 measured levels of main-group defects in bulk crystals, placed in the middle of such stacks' channels, HSE06 gave a value for 43, and was 0.13 eV off on average (7% of the gap). That missed our marks, but beat predicting no change between like cases. Against 24 measured levels of transition metals placed likewise, HSE06 was 0.18 eV off on average (13% of the gap). That passed our check. Against 9 measured levels in insulators, which are less surely assigned, HSE06 gave a value for 7, and was 0.54 eV off on average (8% of the insulator's calculated gap), mostly too low. That missed our marks, but beat predicting no change between like cases. Against 36 measured valence offsets at insulators, HSE06 was 0.73 eV off on average (36% of their size), mostly too low. That missed our marks, but beat predicting no change between like cases. HSE06's isotropic hyperfine couplings were a median of 22% from 9 measured ones. That missed our marks, but beat predicting no change between like cases. For Al₂O₃ on Al₀.₂₅Ga₀.₇₅N(0001), the HSE06 barrier for holes from Al₀.₂₅Ga₀.₇₅N into amorphous Al₂O₃, at its (0001) face, is 0.77 eV (77%) under the median of 2 laboratories' measurements. For Al₂O₃ on Al₀.₂₅Ga₀.₇₅N(0001), the HSE06 barrier for electrons from Al₀.₂₅Ga₀.₇₅N into amorphous Al₂O₃, at its (0001) face, is 0.64 eV (30%) under one laboratory's measurement. On Al₂O₃ on Al₀.₂₅Ga₀.₇₅N(0001): The disorder of so small a cell leaves a built-in field of about 0.6 V/nm in the film, in HSE06, which shifts its levels with depth. The Al₂O₃ has partly ordered, following the crystal, with its O in five planes, so it is no true glass, though its band edges are taken as the glass's."], "members": [{"member": "F", "note": "At mid-gap HSE06 has the charge +2 when bare, and +1 with the passivant.", "HSE06": 2.06, "HISS": 2.12, "r²SCAN": 2.35}, {"member": "O", "note": "At mid-gap HSE06 has the charge +1 when bare, and +2 with the passivant. In HSE06's charge +1 the passivant is beyond a covalent bond's length from every atom of the stack.", "HSE06": 0.96, "HISS": 0.95, "r²SCAN": 0.85}, {"member": "S", "note": "At mid-gap HSE06 has the charge +1 when bare, and +2 with the passivant.", "HSE06": 1.05, "HISS": 1.04, "r²SCAN": 0.93}, {"member": "Si", "note": "At mid-gap HSE06 has the charge +1 when bare, and 0 with the passivant. In HSE06's charge +5, +4, +3, +2 and −2 the passivant isn't bonded to Si286, as it is in the rest. A level between the two sorts moves the passivant, which may have a barrier. Bare: In HSE06 these atoms have left their sites in the clean stack, by up to 2.4 Å: in charge +4, +3, +2 and +1, Si286 and Ga107. The energies and levels of such a charge include that rearrangement. Bare: In charge 0 the atoms ended in different forms in HSE06 and r²SCAN, so part of their difference is one of structure. With the passivant: In HSE06 these atoms have left their sites in the clean stack, by up to 2.4 Å: in charge +5, +4, +3 and +2, Si286 and Ga107. The energies and levels of such a charge include that rearrangement. ", "HSE06": 2.2, "HISS": 2.23, "r²SCAN": 2.26}], "agreement": {"margin": 0.05, "all methods": {"on_each_member's_sign": {"agree": 4, "disagree": 0}, "on_each_pair's_order": {"agree": 5, "disagree": 1}}, "HISS against HSE06": {"on_each_member's_sign": {"agree": 4, "disagree": 0}, "on_each_pair's_order": {"agree": 6, "disagree": 0}, "mean_difference": 0.0175, "mean_absolute_difference_as_percent_of_the_mean_size": 1.8, "mean_absolute_difference_in_changes_between_members_as_percent_of_their_mean_size": 5.3}, "r²SCAN against HSE06": {"on_each_member's_sign": {"agree": 4, "disagree": 0}, "on_each_pair's_order": {"agree": 5, "disagree": 1}, "mean_difference": 0.03, "mean_absolute_difference_as_percent_of_the_mean_size": 9.3, "mean_absolute_difference_in_changes_between_members_as_percent_of_their_mean_size": 29.6}}}, {"quantity": "the energy that passivation takes up, in eV, with atoms exchanged with their elements and the Fermi level at mid-gap in Al₀.₂₅Ga₀.₇₅N", "methods_and_checks": ["Plane-wave PAW DFT, with waves that fade out about a cutoff of 510 eV and end at 561, the one k-point (¼, ¼, ¼) and 0.01 eV of Gaussian smearing. The meta-GGA r²SCAN and the screened hybrid HSE06 each relaxed all the atoms, at a fixed lattice. The learned potential PET-MAD proposed the forms. Each defect is in its lowest held charge, and a group such as OH is whole unless a note says otherwise. A layer's band edges are calculated apart, in the same functional on a k-mesh, and lined up by the potential at its inner atoms. They are the bulk material's, and lack a thin layer's confinement, though a monolayer's are those of the lone sheet. A crystal's have r²SCAN's shift from spin–orbit coupling, which nothing else has, and a glass's lie in the tails of its bands. Against 10 measured activation energies of H₂'s reaction with dangling bonds and of the H's loss, with zero-point terms, HSE06 was 0.35 eV off on average (16% of their size). That missed our marks, but beat predicting no change between like cases. The others' mean misses were: HISS 0.36 eV (17%), r²SCAN 0.39 eV (18%). At the Si and Ge of a channel, its barriers counted from H₂ in the gas were on average 0.33 eV too low (21%), and its energies to free an H atom 0.48 eV too high (18%). Some of the measured barriers count from H₂ dissolved in the oxide, which could move that first error by 0.1 eV (6%) either way. Those are all in Si, SiGe, SiC or SiO₂, and no other material's, passivant's or step's energy was checked. r²SCAN's anharmonic X–H stretches were on average 2.6% from 12 measured ones, some of them on free surfaces. That failed our check, as it did no better between like cases than predicting no change. Against 10 measured levels of dangling bonds at Si and SiC under SiO₂, HSE06 was 0.58 eV off on average (28% of the gap). That failed our check, as it did no better between like cases than predicting no change. On Si its +1/0 levels were on average 0.31 eV too low (28%), and its 0/−1 levels 0.13 eV too high (12%). On SiC those of a C adatom over a second-layer C, which may not be the measured centre, were 2.01 eV too high (62%). On the hollow site, which was tried afterwards, its +1/0 level was 0.43 eV too low (13%), and its 0/−1 level 0.92 eV too high (28%). Against 46 measured levels of main-group defects in bulk crystals, placed in the middle of such stacks' channels, HSE06 gave a value for 43, and was 0.13 eV off on average (7% of the gap). That missed our marks, but beat predicting no change between like cases. Against 24 measured levels of transition metals placed likewise, HSE06 was 0.18 eV off on average (13% of the gap). That passed our check. Against 9 measured levels in insulators, which are less surely assigned, HSE06 gave a value for 7, and was 0.54 eV off on average (8% of the insulator's calculated gap), mostly too low. That missed our marks, but beat predicting no change between like cases. Against 36 measured valence offsets at insulators, HSE06 was 0.73 eV off on average (36% of their size), mostly too low. That missed our marks, but beat predicting no change between like cases. HSE06's isotropic hyperfine couplings were a median of 22% from 9 measured ones. That missed our marks, but beat predicting no change between like cases. For Al₂O₃ on Al₀.₂₅Ga₀.₇₅N(0001), the HSE06 barrier for holes from Al₀.₂₅Ga₀.₇₅N into amorphous Al₂O₃, at its (0001) face, is 0.77 eV (77%) under the median of 2 laboratories' measurements. For Al₂O₃ on Al₀.₂₅Ga₀.₇₅N(0001), the HSE06 barrier for electrons from Al₀.₂₅Ga₀.₇₅N into amorphous Al₂O₃, at its (0001) face, is 0.64 eV (30%) under one laboratory's measurement. On Al₂O₃ on Al₀.₂₅Ga₀.₇₅N(0001): The disorder of so small a cell leaves a built-in field of about 0.6 V/nm in the film, in HSE06, which shifts its levels with depth. The Al₂O₃ has partly ordered, following the crystal, with its O in five planes, so it is no true glass, though its band edges are taken as the glass's."], "members": [{"member": "F", "note": "At mid-gap HSE06 has the charge +2 when bare, and +1 with the passivant.", "HSE06": 0.2, "HISS": 0.14, "r²SCAN": -0.02}, {"member": "O", "note": "At mid-gap HSE06 has the charge +1 when bare, and +2 with the passivant. In HSE06's charge +1 the passivant is beyond a covalent bond's length from every atom of the stack.", "HSE06": 1.3, "HISS": 1.32, "r²SCAN": 1.48}, {"member": "S", "note": "At mid-gap HSE06 has the charge +1 when bare, and +2 with the passivant.", "HSE06": 1.22, "HISS": 1.22, "r²SCAN": 1.4}, {"member": "Si", "note": "At mid-gap HSE06 has the charge +1 when bare, and 0 with the passivant. In HSE06's charge +5, +4, +3, +2 and −2 the passivant isn't bonded to Si286, as it is in the rest. A level between the two sorts moves the passivant, which may have a barrier. Bare: In HSE06 these atoms have left their sites in the clean stack, by up to 2.4 Å: in charge +4, +3, +2 and +1, Si286 and Ga107. The energies and levels of such a charge include that rearrangement. Bare: In charge 0 the atoms ended in different forms in HSE06 and r²SCAN, so part of their difference is one of structure. With the passivant: In HSE06 these atoms have left their sites in the clean stack, by up to 2.4 Å: in charge +5, +4, +3 and +2, Si286 and Ga107. The energies and levels of such a charge include that rearrangement. ", "HSE06": 0.07, "HISS": 0.03, "r²SCAN": 0.07}], "agreement": {"margin": 0.05, "all methods": {"on_each_member's_sign": {"agree": 2, "disagree": 0, "too_close_to_tell": 2}, "on_each_pair's_order": {"agree": 5, "disagree": 1}}, "HISS against HSE06": {"on_each_member's_sign": {"agree": 3, "disagree": 0, "too_close_to_tell": 1}, "on_each_pair's_order": {"agree": 6, "disagree": 0}, "mean_difference": -0.02, "mean_absolute_difference_as_percent_of_the_mean_size": 4.3, "mean_absolute_difference_in_changes_between_members_as_percent_of_their_mean_size": 5.9}, "r²SCAN against HSE06": {"on_each_member's_sign": {"agree": 3, "disagree": 0, "too_close_to_tell": 1}, "on_each_pair's_order": {"agree": 5, "disagree": 1}, "mean_difference": 0.035, "mean_absolute_difference_as_percent_of_the_mean_size": 20.8, "mean_absolute_difference_in_changes_between_members_as_percent_of_their_mean_size": 29.3}}}, {"quantity": "the level +3/+2 with the passivant, in eV over the valence edge of Al₀.₂₅Ga₀.₇₅N", "methods_and_checks": ["Plane-wave PAW DFT, with waves that fade out about a cutoff of 510 eV and end at 561, the one k-point (¼, ¼, ¼) and 0.01 eV of Gaussian smearing. The meta-GGA r²SCAN and the screened hybrid HSE06 each relaxed all the atoms, at a fixed lattice. The learned potential PET-MAD proposed the forms. Each defect is in its lowest held charge, and a group such as OH is whole unless a note says otherwise. A layer's band edges are calculated apart, in the same functional on a k-mesh, and lined up by the potential at its inner atoms. They are the bulk material's, and lack a thin layer's confinement, though a monolayer's are those of the lone sheet. A crystal's have r²SCAN's shift from spin–orbit coupling, which nothing else has, and a glass's lie in the tails of its bands. Against 10 measured activation energies of H₂'s reaction with dangling bonds and of the H's loss, with zero-point terms, HSE06 was 0.35 eV off on average (16% of their size). That missed our marks, but beat predicting no change between like cases. The others' mean misses were: HISS 0.36 eV (17%), r²SCAN 0.39 eV (18%). At the Si and Ge of a channel, its barriers counted from H₂ in the gas were on average 0.33 eV too low (21%), and its energies to free an H atom 0.48 eV too high (18%). Some of the measured barriers count from H₂ dissolved in the oxide, which could move that first error by 0.1 eV (6%) either way. Those are all in Si, SiGe, SiC or SiO₂, and no other material's, passivant's or step's energy was checked. r²SCAN's anharmonic X–H stretches were on average 2.6% from 12 measured ones, some of them on free surfaces. That failed our check, as it did no better between like cases than predicting no change. Against 10 measured levels of dangling bonds at Si and SiC under SiO₂, HSE06 was 0.58 eV off on average (28% of the gap). That failed our check, as it did no better between like cases than predicting no change. On Si its +1/0 levels were on average 0.31 eV too low (28%), and its 0/−1 levels 0.13 eV too high (12%). On SiC those of a C adatom over a second-layer C, which may not be the measured centre, were 2.01 eV too high (62%). On the hollow site, which was tried afterwards, its +1/0 level was 0.43 eV too low (13%), and its 0/−1 level 0.92 eV too high (28%). Against 46 measured levels of main-group defects in bulk crystals, placed in the middle of such stacks' channels, HSE06 gave a value for 43, and was 0.13 eV off on average (7% of the gap). That missed our marks, but beat predicting no change between like cases. Against 24 measured levels of transition metals placed likewise, HSE06 was 0.18 eV off on average (13% of the gap). That passed our check. Against 9 measured levels in insulators, which are less surely assigned, HSE06 gave a value for 7, and was 0.54 eV off on average (8% of the insulator's calculated gap), mostly too low. That missed our marks, but beat predicting no change between like cases. Against 36 measured valence offsets at insulators, HSE06 was 0.73 eV off on average (36% of their size), mostly too low. That missed our marks, but beat predicting no change between like cases. HSE06's isotropic hyperfine couplings were a median of 22% from 9 measured ones. That missed our marks, but beat predicting no change between like cases. For Al₂O₃ on Al₀.₂₅Ga₀.₇₅N(0001), the HSE06 barrier for holes from Al₀.₂₅Ga₀.₇₅N into amorphous Al₂O₃, at its (0001) face, is 0.77 eV (77%) under the median of 2 laboratories' measurements. For Al₂O₃ on Al₀.₂₅Ga₀.₇₅N(0001), the HSE06 barrier for electrons from Al₀.₂₅Ga₀.₇₅N into amorphous Al₂O₃, at its (0001) face, is 0.64 eV (30%) under one laboratory's measurement. On Al₂O₃ on Al₀.₂₅Ga₀.₇₅N(0001): The disorder of so small a cell leaves a built-in field of about 0.6 V/nm in the film, in HSE06, which shifts its levels with depth. The Al₂O₃ has partly ordered, following the crystal, with its O in five planes, so it is no true glass, though its band edges are taken as the glass's."], "members": [{"member": "F", "note": "In HSE06 these two charges are never the lowest together.", "HSE06": 2.37, "HISS": 2.87, "TASK": 2.2, "r²SCAN": 1.76}, {"member": "Si", "note": "In HSE06 these two charges are never the lowest together. In HSE06's charge +5, +4, +3, +2 and −2 the passivant isn't bonded to Si286, as it is in the rest. A level between the two sorts moves the passivant, which may have a barrier. Bare: In HSE06 these atoms have left their sites in the clean stack, by up to 2.4 Å: in charge +4, +3, +2 and +1, Si286 and Ga107. The energies and levels of such a charge include that rearrangement. Bare: In charge 0 the atoms ended in different forms in HSE06 and r²SCAN, so part of their difference is one of structure. With the passivant: In HSE06 these atoms have left their sites in the clean stack, by up to 2.4 Å: in charge +5, +4, +3 and +2, Si286 and Ga107. The energies and levels of such a charge include that rearrangement. ", "HSE06": 0.94, "HISS": 1.38, "TASK": 0.43, "r²SCAN": 0.39}], "agreement": {"margin": 0.05, "HISS against HSE06": {"on_each_member's_sign": {"agree": 2, "disagree": 0}, "on_each_pair's_order": {"agree": 1, "disagree": 0}, "mean_difference": 0.47, "mean_absolute_difference_as_percent_of_the_mean_size": 28.4, "mean_absolute_difference_in_changes_between_members_as_percent_of_their_mean_size": 4.2}, "TASK against HSE06": {"on_each_member's_sign": {"agree": 2, "disagree": 0}, "on_each_pair's_order": {"agree": 1, "disagree": 0}, "mean_difference": -0.34, "mean_absolute_difference_as_percent_of_the_mean_size": 20.5, "mean_absolute_difference_in_changes_between_members_as_percent_of_their_mean_size": 23.8}, "r²SCAN against HSE06": {"on_each_member's_sign": {"agree": 2, "disagree": 0}, "on_each_pair's_order": {"agree": 1, "disagree": 0}, "mean_difference": -0.58, "mean_absolute_difference_as_percent_of_the_mean_size": 35.0, "mean_absolute_difference_in_changes_between_members_as_percent_of_their_mean_size": 4.2}}}, {"quantity": "the level +2/+1 with the passivant, in eV over the valence edge of Al₀.₂₅Ga₀.₇₅N", "methods_and_checks": ["Plane-wave PAW DFT, with waves that fade out about a cutoff of 510 eV and end at 561, the one k-point (¼, ¼, ¼) and 0.01 eV of Gaussian smearing. The meta-GGA r²SCAN and the screened hybrid HSE06 each relaxed all the atoms, at a fixed lattice. The learned potential PET-MAD proposed the forms. Each defect is in its lowest held charge, and a group such as OH is whole unless a note says otherwise. A layer's band edges are calculated apart, in the same functional on a k-mesh, and lined up by the potential at its inner atoms. They are the bulk material's, and lack a thin layer's confinement, though a monolayer's are those of the lone sheet. A crystal's have r²SCAN's shift from spin–orbit coupling, which nothing else has, and a glass's lie in the tails of its bands. Against 10 measured activation energies of H₂'s reaction with dangling bonds and of the H's loss, with zero-point terms, HSE06 was 0.35 eV off on average (16% of their size). That missed our marks, but beat predicting no change between like cases. The others' mean misses were: HISS 0.36 eV (17%), r²SCAN 0.39 eV (18%). At the Si and Ge of a channel, its barriers counted from H₂ in the gas were on average 0.33 eV too low (21%), and its energies to free an H atom 0.48 eV too high (18%). Some of the measured barriers count from H₂ dissolved in the oxide, which could move that first error by 0.1 eV (6%) either way. Those are all in Si, SiGe, SiC or SiO₂, and no other material's, passivant's or step's energy was checked. r²SCAN's anharmonic X–H stretches were on average 2.6% from 12 measured ones, some of them on free surfaces. That failed our check, as it did no better between like cases than predicting no change. Against 10 measured levels of dangling bonds at Si and SiC under SiO₂, HSE06 was 0.58 eV off on average (28% of the gap). That failed our check, as it did no better between like cases than predicting no change. On Si its +1/0 levels were on average 0.31 eV too low (28%), and its 0/−1 levels 0.13 eV too high (12%). On SiC those of a C adatom over a second-layer C, which may not be the measured centre, were 2.01 eV too high (62%). On the hollow site, which was tried afterwards, its +1/0 level was 0.43 eV too low (13%), and its 0/−1 level 0.92 eV too high (28%). Against 46 measured levels of main-group defects in bulk crystals, placed in the middle of such stacks' channels, HSE06 gave a value for 43, and was 0.13 eV off on average (7% of the gap). That missed our marks, but beat predicting no change between like cases. Against 24 measured levels of transition metals placed likewise, HSE06 was 0.18 eV off on average (13% of the gap). That passed our check. Against 9 measured levels in insulators, which are less surely assigned, HSE06 gave a value for 7, and was 0.54 eV off on average (8% of the insulator's calculated gap), mostly too low. That missed our marks, but beat predicting no change between like cases. Against 36 measured valence offsets at insulators, HSE06 was 0.73 eV off on average (36% of their size), mostly too low. That missed our marks, but beat predicting no change between like cases. HSE06's isotropic hyperfine couplings were a median of 22% from 9 measured ones. That missed our marks, but beat predicting no change between like cases. For Al₂O₃ on Al₀.₂₅Ga₀.₇₅N(0001), the HSE06 barrier for holes from Al₀.₂₅Ga₀.₇₅N into amorphous Al₂O₃, at its (0001) face, is 0.77 eV (77%) under the median of 2 laboratories' measurements. For Al₂O₃ on Al₀.₂₅Ga₀.₇₅N(0001), the HSE06 barrier for electrons from Al₀.₂₅Ga₀.₇₅N into amorphous Al₂O₃, at its (0001) face, is 0.64 eV (30%) under one laboratory's measurement. On Al₂O₃ on Al₀.₂₅Ga₀.₇₅N(0001): The disorder of so small a cell leaves a built-in field of about 0.6 V/nm in the film, in HSE06, which shifts its levels with depth. The Al₂O₃ has partly ordered, following the crystal, with its O in five planes, so it is no true glass, though its band edges are taken as the glass's."], "members": [{"member": "F", "note": "In HSE06 these two charges are never the lowest together.", "HSE06": 0.6, "HISS": 0.97, "TASK": -0.1, "r²SCAN": -0.03}, {"member": "O", "note": "In HSE06 these two charges are never the lowest together. In HSE06's charge +1 the passivant is beyond a covalent bond's length from every atom of the stack.", "HSE06": 3.42, "HISS": 3.98, "TASK": 3.03, "r²SCAN": 2.74}, {"member": "S", "note": "In HSE06 these two charges are never the lowest together.", "HSE06": 3.5, "HISS": 3.95, "TASK": 3.25, "r²SCAN": 2.85}, {"member": "Si", "note": "In HSE06 these two charges are never the lowest together. In HSE06's charge +5, +4, +3, +2 and −2 the passivant isn't bonded to Si286, as it is in the rest. A level between the two sorts moves the passivant, which may have a barrier. Bare: In HSE06 these atoms have left their sites in the clean stack, by up to 2.4 Å: in charge +4, +3, +2 and +1, Si286 and Ga107. The energies and levels of such a charge include that rearrangement. Bare: In charge 0 the atoms ended in different forms in HSE06 and r²SCAN, so part of their difference is one of structure. With the passivant: In HSE06 these atoms have left their sites in the clean stack, by up to 2.4 Å: in charge +5, +4, +3 and +2, Si286 and Ga107. The energies and levels of such a charge include that rearrangement. ", "HSE06": 1.49, "HISS": 1.88, "TASK": 1.1, "r²SCAN": 0.86}], "agreement": {"margin": 0.05, "HISS against HSE06": {"on_each_member's_sign": {"agree": 4, "disagree": 0}, "on_each_pair's_order": {"agree": 5, "disagree": 0, "too_close_to_tell": 1}, "mean_difference": 0.443, "mean_absolute_difference_as_percent_of_the_mean_size": 19.6, "mean_absolute_difference_in_changes_between_members_as_percent_of_their_mean_size": 5.9}, "TASK against HSE06": {"on_each_member's_sign": {"agree": 3, "disagree": 1}, "on_each_pair's_order": {"agree": 6, "disagree": 0}, "mean_difference": -0.432, "mean_absolute_difference_as_percent_of_the_mean_size": 19.2, "mean_absolute_difference_in_changes_between_members_as_percent_of_their_mean_size": 12.7}, "r²SCAN against HSE06": {"on_each_member's_sign": {"agree": 3, "disagree": 0, "too_close_to_tell": 1}, "on_each_pair's_order": {"agree": 6, "disagree": 0}, "mean_difference": -0.647, "mean_absolute_difference_as_percent_of_the_mean_size": 28.7, "mean_absolute_difference_in_changes_between_members_as_percent_of_their_mean_size": 1.6}}}, {"quantity": "the level +1/0 with the passivant, in eV over the valence edge of Al₀.₂₅Ga₀.₇₅N", "methods_and_checks": ["Plane-wave PAW DFT, with waves that fade out about a cutoff of 510 eV and end at 561, the one k-point (¼, ¼, ¼) and 0.01 eV of Gaussian smearing. The meta-GGA r²SCAN and the screened hybrid HSE06 each relaxed all the atoms, at a fixed lattice. The learned potential PET-MAD proposed the forms. Each defect is in its lowest held charge, and a group such as OH is whole unless a note says otherwise. A layer's band edges are calculated apart, in the same functional on a k-mesh, and lined up by the potential at its inner atoms. They are the bulk material's, and lack a thin layer's confinement, though a monolayer's are those of the lone sheet. A crystal's have r²SCAN's shift from spin–orbit coupling, which nothing else has, and a glass's lie in the tails of its bands. Against 10 measured activation energies of H₂'s reaction with dangling bonds and of the H's loss, with zero-point terms, HSE06 was 0.35 eV off on average (16% of their size). That missed our marks, but beat predicting no change between like cases. The others' mean misses were: HISS 0.36 eV (17%), r²SCAN 0.39 eV (18%). At the Si and Ge of a channel, its barriers counted from H₂ in the gas were on average 0.33 eV too low (21%), and its energies to free an H atom 0.48 eV too high (18%). Some of the measured barriers count from H₂ dissolved in the oxide, which could move that first error by 0.1 eV (6%) either way. Those are all in Si, SiGe, SiC or SiO₂, and no other material's, passivant's or step's energy was checked. r²SCAN's anharmonic X–H stretches were on average 2.6% from 12 measured ones, some of them on free surfaces. That failed our check, as it did no better between like cases than predicting no change. Against 10 measured levels of dangling bonds at Si and SiC under SiO₂, HSE06 was 0.58 eV off on average (28% of the gap). That failed our check, as it did no better between like cases than predicting no change. On Si its +1/0 levels were on average 0.31 eV too low (28%), and its 0/−1 levels 0.13 eV too high (12%). On SiC those of a C adatom over a second-layer C, which may not be the measured centre, were 2.01 eV too high (62%). On the hollow site, which was tried afterwards, its +1/0 level was 0.43 eV too low (13%), and its 0/−1 level 0.92 eV too high (28%). Against 46 measured levels of main-group defects in bulk crystals, placed in the middle of such stacks' channels, HSE06 gave a value for 43, and was 0.13 eV off on average (7% of the gap). That missed our marks, but beat predicting no change between like cases. Against 24 measured levels of transition metals placed likewise, HSE06 was 0.18 eV off on average (13% of the gap). That passed our check. Against 9 measured levels in insulators, which are less surely assigned, HSE06 gave a value for 7, and was 0.54 eV off on average (8% of the insulator's calculated gap), mostly too low. That missed our marks, but beat predicting no change between like cases. Against 36 measured valence offsets at insulators, HSE06 was 0.73 eV off on average (36% of their size), mostly too low. That missed our marks, but beat predicting no change between like cases. HSE06's isotropic hyperfine couplings were a median of 22% from 9 measured ones. That missed our marks, but beat predicting no change between like cases. For Al₂O₃ on Al₀.₂₅Ga₀.₇₅N(0001), the HSE06 barrier for holes from Al₀.₂₅Ga₀.₇₅N into amorphous Al₂O₃, at its (0001) face, is 0.77 eV (77%) under the median of 2 laboratories' measurements. For Al₂O₃ on Al₀.₂₅Ga₀.₇₅N(0001), the HSE06 barrier for electrons from Al₀.₂₅Ga₀.₇₅N into amorphous Al₂O₃, at its (0001) face, is 0.64 eV (30%) under one laboratory's measurement. On Al₂O₃ on Al₀.₂₅Ga₀.₇₅N(0001): The disorder of so small a cell leaves a built-in field of about 0.6 V/nm in the film, in HSE06, which shifts its levels with depth. The Al₂O₃ has partly ordered, following the crystal, with its O in five planes, so it is no true glass, though its band edges are taken as the glass's."], "members": [{"member": "F", "note": "In HSE06 these two charges are never the lowest together.", "HSE06": 3.9, "HISS": 4.44, "TASK": 3.69, "r²SCAN": 3.25}, {"member": "O", "note": "In HSE06 these two charges are never the lowest together. In HSE06's charge +1 the passivant is beyond a covalent bond's length from every atom of the stack.", "HSE06": 1.12, "HISS": 1.47, "TASK": 0.6, "r²SCAN": 0.61}, {"member": "S", "note": "In HSE06 these two charges are never the lowest together.", "HSE06": 1.74, "HISS": 2.26, "TASK": 1.09, "r²SCAN": 1.2}, {"member": "Si", "note": "In HSE06 these two charges are never the lowest together. In HSE06's charge +5, +4, +3, +2 and −2 the passivant isn't bonded to Si286, as it is in the rest. A level between the two sorts moves the passivant, which may have a barrier. Bare: In HSE06 these atoms have left their sites in the clean stack, by up to 2.4 Å: in charge +4, +3, +2 and +1, Si286 and Ga107. The energies and levels of such a charge include that rearrangement. Bare: In charge 0 the atoms ended in different forms in HSE06 and r²SCAN, so part of their difference is one of structure. With the passivant: In HSE06 these atoms have left their sites in the clean stack, by up to 2.4 Å: in charge +5, +4, +3 and +2, Si286 and Ga107. The energies and levels of such a charge include that rearrangement. ", "HSE06": 1.32, "HISS": 1.7, "TASK": 0.88, "r²SCAN": 0.84}], "agreement": {"margin": 0.05, "HISS against HSE06": {"on_each_member's_sign": {"agree": 4, "disagree": 0}, "on_each_pair's_order": {"agree": 6, "disagree": 0}, "mean_difference": 0.448, "mean_absolute_difference_as_percent_of_the_mean_size": 22.2, "mean_absolute_difference_in_changes_between_members_as_percent_of_their_mean_size": 8.1}, "TASK against HSE06": {"on_each_member's_sign": {"agree": 4, "disagree": 0}, "on_each_pair's_order": {"agree": 6, "disagree": 0}, "mean_difference": -0.455, "mean_absolute_difference_as_percent_of_the_mean_size": 22.5, "mean_absolute_difference_in_changes_between_members_as_percent_of_their_mean_size": 16.0}, "r²SCAN against HSE06": {"on_each_member's_sign": {"agree": 4, "disagree": 0}, "on_each_pair's_order": {"agree": 6, "disagree": 0}, "mean_difference": -0.545, "mean_absolute_difference_as_percent_of_the_mean_size": 27.0, "mean_absolute_difference_in_changes_between_members_as_percent_of_their_mean_size": 6.2}}}, {"quantity": "the level 0/−1 with the passivant, in eV over the valence edge of Al₀.₂₅Ga₀.₇₅N", "methods_and_checks": ["Plane-wave PAW DFT, with waves that fade out about a cutoff of 510 eV and end at 561, the one k-point (¼, ¼, ¼) and 0.01 eV of Gaussian smearing. The meta-GGA r²SCAN and the screened hybrid HSE06 each relaxed all the atoms, at a fixed lattice. The learned potential PET-MAD proposed the forms. Each defect is in its lowest held charge, and a group such as OH is whole unless a note says otherwise. A layer's band edges are calculated apart, in the same functional on a k-mesh, and lined up by the potential at its inner atoms. They are the bulk material's, and lack a thin layer's confinement, though a monolayer's are those of the lone sheet. A crystal's have r²SCAN's shift from spin–orbit coupling, which nothing else has, and a glass's lie in the tails of its bands. Against 10 measured activation energies of H₂'s reaction with dangling bonds and of the H's loss, with zero-point terms, HSE06 was 0.35 eV off on average (16% of their size). That missed our marks, but beat predicting no change between like cases. The others' mean misses were: HISS 0.36 eV (17%), r²SCAN 0.39 eV (18%). At the Si and Ge of a channel, its barriers counted from H₂ in the gas were on average 0.33 eV too low (21%), and its energies to free an H atom 0.48 eV too high (18%). Some of the measured barriers count from H₂ dissolved in the oxide, which could move that first error by 0.1 eV (6%) either way. Those are all in Si, SiGe, SiC or SiO₂, and no other material's, passivant's or step's energy was checked. r²SCAN's anharmonic X–H stretches were on average 2.6% from 12 measured ones, some of them on free surfaces. That failed our check, as it did no better between like cases than predicting no change. Against 10 measured levels of dangling bonds at Si and SiC under SiO₂, HSE06 was 0.58 eV off on average (28% of the gap). That failed our check, as it did no better between like cases than predicting no change. On Si its +1/0 levels were on average 0.31 eV too low (28%), and its 0/−1 levels 0.13 eV too high (12%). On SiC those of a C adatom over a second-layer C, which may not be the measured centre, were 2.01 eV too high (62%). On the hollow site, which was tried afterwards, its +1/0 level was 0.43 eV too low (13%), and its 0/−1 level 0.92 eV too high (28%). Against 46 measured levels of main-group defects in bulk crystals, placed in the middle of such stacks' channels, HSE06 gave a value for 43, and was 0.13 eV off on average (7% of the gap). That missed our marks, but beat predicting no change between like cases. Against 24 measured levels of transition metals placed likewise, HSE06 was 0.18 eV off on average (13% of the gap). That passed our check. Against 9 measured levels in insulators, which are less surely assigned, HSE06 gave a value for 7, and was 0.54 eV off on average (8% of the insulator's calculated gap), mostly too low. That missed our marks, but beat predicting no change between like cases. Against 36 measured valence offsets at insulators, HSE06 was 0.73 eV off on average (36% of their size), mostly too low. That missed our marks, but beat predicting no change between like cases. HSE06's isotropic hyperfine couplings were a median of 22% from 9 measured ones. That missed our marks, but beat predicting no change between like cases. For Al₂O₃ on Al₀.₂₅Ga₀.₇₅N(0001), the HSE06 barrier for holes from Al₀.₂₅Ga₀.₇₅N into amorphous Al₂O₃, at its (0001) face, is 0.77 eV (77%) under the median of 2 laboratories' measurements. For Al₂O₃ on Al₀.₂₅Ga₀.₇₅N(0001), the HSE06 barrier for electrons from Al₀.₂₅Ga₀.₇₅N into amorphous Al₂O₃, at its (0001) face, is 0.64 eV (30%) under one laboratory's measurement. On Al₂O₃ on Al₀.₂₅Ga₀.₇₅N(0001): The disorder of so small a cell leaves a built-in field of about 0.6 V/nm in the film, in HSE06, which shifts its levels with depth. The Al₂O₃ has partly ordered, following the crystal, with its O in five planes, so it is no true glass, though its band edges are taken as the glass's."], "members": [{"member": "F", "note": "In HSE06 these two charges are never the lowest together.", "HSE06": 3.23, "HISS": 3.78, "TASK": 2.83, "r²SCAN": 2.7}, {"member": "Si", "note": "In HSE06 these two charges are never the lowest together. In HSE06's charge +5, +4, +3, +2 and −2 the passivant isn't bonded to Si286, as it is in the rest. A level between the two sorts moves the passivant, which may have a barrier. Bare: In HSE06 these atoms have left their sites in the clean stack, by up to 2.4 Å: in charge +4, +3, +2 and +1, Si286 and Ga107. The energies and levels of such a charge include that rearrangement. Bare: In charge 0 the atoms ended in different forms in HSE06 and r²SCAN, so part of their difference is one of structure. With the passivant: In HSE06 these atoms have left their sites in the clean stack, by up to 2.4 Å: in charge +5, +4, +3 and +2, Si286 and Ga107. The energies and levels of such a charge include that rearrangement. ", "HSE06": 4.35, "HISS": 4.9, "TASK": 4.17, "r²SCAN": 3.74}], "agreement": {"margin": 0.05, "HISS against HSE06": {"on_each_member's_sign": {"agree": 2, "disagree": 0}, "on_each_pair's_order": {"agree": 1, "disagree": 0}, "mean_difference": 0.55, "mean_absolute_difference_as_percent_of_the_mean_size": 14.5, "mean_absolute_difference_in_changes_between_members_as_percent_of_their_mean_size": 0.0}, "TASK against HSE06": {"on_each_member's_sign": {"agree": 2, "disagree": 0}, "on_each_pair's_order": {"agree": 1, "disagree": 0}, "mean_difference": -0.29, "mean_absolute_difference_as_percent_of_the_mean_size": 7.7, "mean_absolute_difference_in_changes_between_members_as_percent_of_their_mean_size": 19.6}, "r²SCAN against HSE06": {"on_each_member's_sign": {"agree": 2, "disagree": 0}, "on_each_pair's_order": {"agree": 1, "disagree": 0}, "mean_difference": -0.57, "mean_absolute_difference_as_percent_of_the_mean_size": 15.0, "mean_absolute_difference_in_changes_between_members_as_percent_of_their_mean_size": 7.1}}}, {"quantity": "the level +2/0 with the passivant, in eV over the valence edge of Al₀.₂₅Ga₀.₇₅N", "methods_and_checks": ["Plane-wave PAW DFT, with waves that fade out about a cutoff of 510 eV and end at 561, the one k-point (¼, ¼, ¼) and 0.01 eV of Gaussian smearing. The meta-GGA r²SCAN and the screened hybrid HSE06 each relaxed all the atoms, at a fixed lattice. The learned potential PET-MAD proposed the forms. Each defect is in its lowest held charge, and a group such as OH is whole unless a note says otherwise. A layer's band edges are calculated apart, in the same functional on a k-mesh, and lined up by the potential at its inner atoms. They are the bulk material's, and lack a thin layer's confinement, though a monolayer's are those of the lone sheet. A crystal's have r²SCAN's shift from spin–orbit coupling, which nothing else has, and a glass's lie in the tails of its bands. Against 10 measured activation energies of H₂'s reaction with dangling bonds and of the H's loss, with zero-point terms, HSE06 was 0.35 eV off on average (16% of their size). That missed our marks, but beat predicting no change between like cases. The others' mean misses were: HISS 0.36 eV (17%), r²SCAN 0.39 eV (18%). At the Si and Ge of a channel, its barriers counted from H₂ in the gas were on average 0.33 eV too low (21%), and its energies to free an H atom 0.48 eV too high (18%). Some of the measured barriers count from H₂ dissolved in the oxide, which could move that first error by 0.1 eV (6%) either way. Those are all in Si, SiGe, SiC or SiO₂, and no other material's, passivant's or step's energy was checked. r²SCAN's anharmonic X–H stretches were on average 2.6% from 12 measured ones, some of them on free surfaces. That failed our check, as it did no better between like cases than predicting no change. Against 10 measured levels of dangling bonds at Si and SiC under SiO₂, HSE06 was 0.58 eV off on average (28% of the gap). That failed our check, as it did no better between like cases than predicting no change. On Si its +1/0 levels were on average 0.31 eV too low (28%), and its 0/−1 levels 0.13 eV too high (12%). On SiC those of a C adatom over a second-layer C, which may not be the measured centre, were 2.01 eV too high (62%). On the hollow site, which was tried afterwards, its +1/0 level was 0.43 eV too low (13%), and its 0/−1 level 0.92 eV too high (28%). Against 46 measured levels of main-group defects in bulk crystals, placed in the middle of such stacks' channels, HSE06 gave a value for 43, and was 0.13 eV off on average (7% of the gap). That missed our marks, but beat predicting no change between like cases. Against 24 measured levels of transition metals placed likewise, HSE06 was 0.18 eV off on average (13% of the gap). That passed our check. Against 9 measured levels in insulators, which are less surely assigned, HSE06 gave a value for 7, and was 0.54 eV off on average (8% of the insulator's calculated gap), mostly too low. That missed our marks, but beat predicting no change between like cases. Against 36 measured valence offsets at insulators, HSE06 was 0.73 eV off on average (36% of their size), mostly too low. That missed our marks, but beat predicting no change between like cases. HSE06's isotropic hyperfine couplings were a median of 22% from 9 measured ones. That missed our marks, but beat predicting no change between like cases. For Al₂O₃ on Al₀.₂₅Ga₀.₇₅N(0001), the HSE06 barrier for holes from Al₀.₂₅Ga₀.₇₅N into amorphous Al₂O₃, at its (0001) face, is 0.77 eV (77%) under the median of 2 laboratories' measurements. For Al₂O₃ on Al₀.₂₅Ga₀.₇₅N(0001), the HSE06 barrier for electrons from Al₀.₂₅Ga₀.₇₅N into amorphous Al₂O₃, at its (0001) face, is 0.64 eV (30%) under one laboratory's measurement. On Al₂O₃ on Al₀.₂₅Ga₀.₇₅N(0001): The disorder of so small a cell leaves a built-in field of about 0.6 V/nm in the film, in HSE06, which shifts its levels with depth. The Al₂O₃ has partly ordered, following the crystal, with its O in five planes, so it is no true glass, though its band edges are taken as the glass's."], "members": [{"member": "O", "note": "In HSE06's charge +1 the passivant is beyond a covalent bond's length from every atom of the stack.", "HSE06": 2.27, "HISS": 2.72, "TASK": 1.81, "r²SCAN": 1.67}, {"member": "S", "HSE06": 2.62, "HISS": 3.1, "TASK": 2.17, "r²SCAN": 2.02}, {"member": "Si", "note": "In HSE06's charge +5, +4, +3, +2 and −2 the passivant isn't bonded to Si286, as it is in the rest. A level between the two sorts moves the passivant, which may have a barrier. Bare: In HSE06 these atoms have left their sites in the clean stack, by up to 2.4 Å: in charge +4, +3, +2 and +1, Si286 and Ga107. The energies and levels of such a charge include that rearrangement. Bare: In charge 0 the atoms ended in different forms in HSE06 and r²SCAN, so part of their difference is one of structure. With the passivant: In HSE06 these atoms have left their sites in the clean stack, by up to 2.4 Å: in charge +5, +4, +3 and +2, Si286 and Ga107. The energies and levels of such a charge include that rearrangement. ", "HSE06": 1.4, "HISS": 1.79, "TASK": 0.99, "r²SCAN": 0.85}], "agreement": {"margin": 0.05, "HISS against HSE06": {"on_each_member's_sign": {"agree": 3, "disagree": 0}, "on_each_pair's_order": {"agree": 3, "disagree": 0}, "mean_difference": 0.44, "mean_absolute_difference_as_percent_of_the_mean_size": 21.0, "mean_absolute_difference_in_changes_between_members_as_percent_of_their_mean_size": 7.4}, "TASK against HSE06": {"on_each_member's_sign": {"agree": 3, "disagree": 0}, "on_each_pair's_order": {"agree": 3, "disagree": 0}, "mean_difference": -0.44, "mean_absolute_difference_as_percent_of_the_mean_size": 21.0, "mean_absolute_difference_in_changes_between_members_as_percent_of_their_mean_size": 4.1}, "r²SCAN against HSE06": {"on_each_member's_sign": {"agree": 3, "disagree": 0}, "on_each_pair's_order": {"agree": 3, "disagree": 0}, "mean_difference": -0.583, "mean_absolute_difference_as_percent_of_the_mean_size": 27.8, "mean_absolute_difference_in_changes_between_members_as_percent_of_their_mean_size": 4.1}}}]}